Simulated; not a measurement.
{"formula": "CaRu2Ga2C", "space_group": "P4/mmm", "property": "band gap", "method": {"name": "HSE06, without phonons or spin–orbit coupling", "program": "dft", "known_error": "In our tests HSE06 closed several narrow gaps, of up to 0.3 eV, and an optical one of 0.75 eV. A zero can also be false where the real crystal has a lower symmetry."}, "values": {"band_gap_eV": 0.0}, "structure": {"cell": {"a": 4.069, "c": 5.605}, "sites": [["Ca", "1a", 0, 0, 0], ["Ru", "2e", 0, 0.5, 0.5], ["Ga", "2h", 0.5, 0.5, 0.2214], ["C", "1b", 0, 0, 0.5]], "relaxed_in": "r²SCAN", "starting_structure": "a calculated one from the Alexandria database"}, "ground_state": {"method": "r²SCAN", "program": "dft", "energy_above_hull_meV_per_atom": 0, "band_gap_eV": 0.0, "magnetic_order": "none"}, "run_times": {"this_property": ["HSE06 single point with band energies (6 atoms, 245 k-points, bands at 7 k-points): 14 s on 16 vCPUs (AMD EPYC)."]}}